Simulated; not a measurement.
{"formula": "Hf4PdAl", "space_group": "I422", "property": "relaxed structure and formation energy", "method": {"name": "r²SCAN", "program": "dft", "known_error": "On alloys and other crystals with few anions or none in our tests, it missed measured formation enthalpies by 0.05 eV per atom and volumes by 1.5% on average. Its competing phases and elements may have used any of our builds. Put on one zero, their energies agreed within 0.13 meV per atom in nine of ten, but about one magnetic run in fifty ended in another state."}, "notes": ["A learned potential took the relaxation's first steps, and DFT finished it. No distortion of lower symmetry was looked for, except any that an order of spins or orbitals brings, so the crystal may be unstable against one.", "The values with spin–orbit coupling rest on a further run, with no atom moved. All the others leave it out.", "The hull is built from a list of measured and predicted phases of these elements, in the same method. Most of those were relaxed by a learned potential and then loosely by DFT, which in a few left the potential's cell as it was.", "In our tests the cohesive energies of 22 transition metals missed by 0.4 eV per atom on average, and a compound carries its elements' errors in proportion.", "The states at the Fermi level are averaged over about 0.1 eV.", "The formation energy is relative to hcp Hf, fcc Pd (ferromagnetic in r²SCAN, unlike the real metal; the moments lower that metal by about 10 meV per Pd atom) and fcc Al.", "Our list of phases has no other structure of this formula, so none was compared."], "values": {"formation_energy_eV_per_atom": -0.364, "energy_above_hull_meV_per_atom": 67, "cohesive_energy_eV_per_atom": 5.89, "band_gap_eV": 0.0, "states_at_fermi_level_per_eV_per_atom": 0.97, "unenhanced_sommerfeld_coefficient_mJ_per_K2_per_mol_of_atoms": 2.28, "density_g_per_cm3": 11.85, "volume_Å3_per_atom": 19.79, "magnetic_order": "none", "formation_energy_with_spin_orbit_eV_per_atom": -0.367, "band_gap_with_spin_orbit_eV": 0.0, "states_at_fermi_level_with_spin_orbit_per_eV_per_atom": 0.95, "dimensions_of_bonding": 3, "is_polar": false, "nearest_neighbours_Å": {"Pd–Al": 2.59, "Hf–Pd": 2.87}, "neighbours": {"Hf": "2 Pd at 2.87 Å, 2 Al at 2.87 Å and 11 Hf at 2.95 to 3.63 Å", "Pd": "2 Al at 2.59 Å (180° apart) and 8 Hf at 2.87 Å", "Al": "2 Pd at 2.59 Å (180° apart) and 8 Hf at 2.87 Å"}, "lowest_mixture_of_other_formulas": [{"formula": "Hf2Pd", "space_group": "I4/mmm", "share_of_atoms": 0.5, "formation_energy_eV_per_atom": -0.514, "structure_is_from": "the Materials Project"}, {"formula": "Hf4Al3", "space_group": "P6/mmm", "share_of_atoms": 0.389, "formation_energy_eV_per_atom": -0.446, "structure_is_from": "the Materials Project"}, {"formula": "Hf", "share_of_atoms": 0.111}], "energy_above_that_mixture_meV_per_atom": 67}, "structure": {"cell": {"a": 6.773, "c": 5.176}, "sites": [["Hf", "8j", 0.3462, 0.8462, 0.25], ["Pd", "2a", 0, 0, 0], ["Al", "2b", 0, 0, 0.5]], "relaxed_in": "r²SCAN", "before_relaxation": {"source": "a calculated one from the Alexandria database", "space_group": "I422", "cell": {"a": 6.836, "c": 5.133}, "sites": [["Hf", "8j", 0.3471, 0.8471, 0.25], ["Pd", "2a", 0, 0, 0], ["Al", "2b", 0, 0, 0.5]]}}, "notes_on_the_results": {"notes": ["No lower state came from starting with parallel or opposed spins."]}, "run_times": {"relaxation_and_ground_state": ["The learned potential PET-MAD, first guess at the structure, which DFT may not use (6 atoms): 12 s on 4 vCPUs (AMD EPYC).", "r²SCAN single point, 16 runs: from 11 s (6 atoms, 256 k-points, light settings) to 44 s (12 atoms, 128 k-points, spin-polarised, light settings) on 4 vCPUs, summing to 6.3 min.", "r²SCAN relaxation (6 atoms, 7×7×7 k-mesh, 4 steps): 18 s on 4 vCPUs (AMD EPYC).", "r²SCAN relaxation (6 atoms, 720 k-points, 5 steps): 14 s on 16 vCPUs (AMD EPYC).", "r²SCAN single point with band energies (6 atoms, 360 k-points, bands at 216 k-points): 33 s on 4 vCPUs (AMD EPYC).", "r²SCAN single point with density of states (6 atoms, 6×6×6 k-mesh, 12×12×12 k-mesh for the density of states): 25 s on 4 vCPUs (Intel Xeon).", "r²SCAN+SOC single point with density of states (6 atoms, 6×6×6 k-mesh, 12×12×12 k-mesh for the density of states): 18 s on 16 vCPUs (AMD EPYC).", "Together these used 39 vCPU-minutes."]}}